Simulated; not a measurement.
{"title": "Infrared bands before and after a step. Co-reactant's ligand exchange, on amorphous InGaZnO₄ with 6.9 OH per nm²: first SiH₂(NHtBu)₂ binds at O–H and loses NHtBu as tBuNH₂; and in this step H₂O replaces the grafted group's NHtBu with OH, releasing tBuNH₂", "sort": "co-reactant's ligand exchange", "process": "Steps of this sort occur in a co-reactant's half-cycle of atomic layer deposition. These molecules and this surface are one of many combinations that were calculated for comparison, and need not be a working process.", "equation": "O–SiH₂(NHtBu)* + H₂O → O–SiH₂(OH)* + tBuNH₂", "notation": "A star marks what is bound to the surface. The atoms before a grafted atom count the surface's hydrogens that its ligands have taken, and it may be bonded to more. NHtBu is tert-butylamido.", "surface": "amorphous InGaZnO₄ with 6.9 OH per nm², carrying the product of O–H* + SiH₂(NHtBu)₂ → O–SiH₂(NHtBu)* + tBuNH₂. Its Si atom is bonded to one O of the face's own", "molecules": ["SiH₂(NHtBu)₂, bis(tert-butylamino)silane (BTBAS)", "H₂O, water", "tBuNH₂, tert-butylamine"], "series": [{"series": "on several surfaces: first SiH₂(NHtBu)₂ binds at X–H and loses NHtBu as tBuNH₂; and in this step H₂O replaces the grafted group's NHtBu with OH, releasing tBuNH₂", "what_changes": "the surface", "here": "amorphous InGaZnO₄ with 6.9 OH per nm²"}, {"series": "on amorphous InGaZnO₄ with 6.9 OH per nm²: first SiH₂L₂ binds at O–H and loses L as HL; and in this step H₂O replaces the grafted group's L with OH, releasing HL", "what_changes": "the ligand L", "here": "NHtBu"}], "method": {"structures": "The slab was cut from a glass that the learned potential PET-MAD-S 1.6 quenched from the melt, and that r²SCAN+rVV10 relaxed to zero stress. Its lower part is held, and carries three split water molecules. That potential placed the water, and annealed the slab, and r²SCAN+rVV10 then chose among several forms. This is one patch of 1.2 nm² of one glass, whose sites differ from each other and from other patches'. A learned potential (or in a few steps a rule) proposed the step's product, and r²SCAN+rVV10 in our DFT code relaxed it and the surface before the step. Lower forms may exist. The periodic cell is 10.83 by 10.76 Å at 88°, with about 10 Å of vacuum along z. For this record each method relaxed all but the 49 held atoms again, in that same cell, by our quasi-Newton optimiser on VASP's forces, to 0.015 eV/Å unless a doubt says otherwise.", "dft": "Plane-wave PAW DFT in VASP 6.6.1, with a cutoff of 520 eV, the Γ point alone, Gaussian smearing of 0.01 eV, a dipole correction, and no spin unless a note says so. A value is r²SCAN+rVV10's unless it names another method.", "vibrations": "Each method's force constants are from central differences of its forces, at ±0.03 Å, or ±0.015 Å for an H on C, N, O, F or another H. Only the atoms whose positions are listed move: the added and the reacting groups, some other groups whose bond to H the step stretches, shortens or turns, and some of the atoms that hold them. The others are held in place, and atoms that a translation of the slab relates share their constants.", "bands": "A band gathers nearby modes with one assignment, and gives their summed intensity and their mean wavenumber, weighted by the intensities of r²SCAN+rVV10's modes. Another method's modes, and those with every moving H replaced by D, are matched by overlap, and left out where that is poor. Modes under 300 cm⁻¹ aren't given, nor the slab's own, nor most that are dark because like groups move out of phase. A band's coupling is the kinetic energy that the held neighbours would have as free masses, as a share of its own. It's stated from 4%, where the band is less sure, and the band is left out from 8%, or from 30% for a ligand's own motion. Some that are given still lie among the slab's own phonons, and would mix with them.", "assignments": "Our code makes the assignments, by each bond's share of the potential energy and the bends' kinetic energies. Shares are rough for bends, and for bonds in a ring or a bridge, so a name with a share under half is unsure too. “On” lists a group's bonded neighbours, and a dash says nothing of a bond's order. Symmetric and antisymmetric compare a bridge's bonds to like atoms, and otherwise the like bonds of the atom that is named first. A skeletal bend changes the directions of the named atom's bonds to heavy atoms. Its share is scaled down above 1100 cm⁻¹, where such motion is mostly recoil. A group is called hydrogen-bonded if its H points towards a C, N, O or F within 2.2 Å, and weakly so within 2.6 Å. Those limits are 2.3 and 2.9 Å for a heavier chalcogen or halogen, and 1.8 and 2.05 Å for a hydride. A force constant is the Cartesian one between the bond's two atoms, along the bond, and not a valence one.", "intensities": "An intensity is the usual double-harmonic one, per mole of cells, for only the named directions of the field. The normal one is from the slope of the whole cell's dipole, so it includes the slab's screening, and is that for a field in the vacuum. That slope is found from the forces in fields of ±0.1 V/Å in PBEsol, and otherwise from the displacements. The in-plane one sums both directions, from PBEsol's Born charges by perturbation theory, with no dipole correction. These are rough on so few k-points, and what their sum misses zero by is taken off the slab's own heavy atoms. ", "anharmonicity": "“With anharmonicity” is an estimate for stretches of H, which takes each bond as a Morse oscillator whose exponent is from DFT's forces at ±0.06 Å, with one exponent for all of a carbon's H. It's rough for hydrogen-bonded groups."}, "known_errors": ["Against 27 measured bands of groups on oxides and nitrides, mostly as powders or films, r²SCAN+rVV10's wavenumbers (with anharmonicity for stretches of H, and otherwise harmonic) are a median 1.5% off, or 27 cm⁻¹, with 11 too high. 25 are within 6%, and the worst is 9% off. Of 24 differences of 20 cm⁻¹ or more between like bands, 19 have the right sign, and their median error is 60%. 2 more measured bands couldn't be matched with a calculated one. 1 hadn't finished, and couldn't turn the verdict. That missed our marks, which were a median of 2.5%, nine in ten within 6%, four signs in five, and differences to 50%.", "Intensities weren't checked on surfaces. In 21 measured bands of 8 small gases, r²SCAN+rVV10's are a median 18% off, and lie between 0.7 and 1.6 times the measured ones, which are themselves unsure by 10 to 20%.", "The former's intensities of over 10 km/mol changed by a median of under 1% (at most 87%).", "The former's intensities of over 10 km/mol changed by a median 3% (at most 25%).", "Wavenumbers are unscaled, and are for this one structure at rest, with its periodic images moving in phase. Overtones, Fermi resonances, line widths, temperature, other conformers and sites, and coupling to groups that are held are all left out."], "before_the_step": {"moving_atoms": "Ga₂SiC₄H₁₄NO₃", "modes_given": "53 of 75", "bands": [{"assignment": "O–H stretch of weakly hydrogen-bonded OH on Ga", "at": "O97", "modes": 1, "harmonic_per_cm": {"r²SCAN+rVV10": 3817, "rev-vdW-DF2": 3683, "PBEsol": 3683}, "with_anharmonicity_per_cm": 3630, "harmonic_with_D_per_cm": 2778, "bond_Å": {"r²SCAN+rVV10": 0.961, "rev-vdW-DF2": 0.972, "PBEsol": 0.973}, "force_constant_eV_per_Å2": 50.0, "hydrogen_bond": "2.43 Å from H to C"}, {"assignment": "N–H stretch of hydrogen-bonded NH on C and Si", "at": "N112", "modes": 1, "harmonic_per_cm": {"r²SCAN+rVV10": 3323, "rev-vdW-DF2": 3213, "PBEsol": 3221}, "with_anharmonicity_per_cm": 3138, "harmonic_with_D_per_cm": 2429, "normal_intensity_km_per_mol": {"r²SCAN+rVV10": 82, "rev-vdW-DF2": 60, "PBEsol": 37}, "in_plane_intensity_km_per_mol": {"PBEsol": 39}, "bond_Å": {"r²SCAN+rVV10": 1.025, "rev-vdW-DF2": 1.035, "PBEsol": 1.038}, "force_constant_eV_per_Å2": 36.6, "hydrogen_bond": "2.00 Å from H to O"}, {"assignment": "O–H stretch of hydrogen-bonded OH on Ga and In", "at": "O76", "modes": 1, "harmonic_per_cm": {"r²SCAN+rVV10": 3205, "rev-vdW-DF2": 3005, "PBEsol": 2741}, "with_anharmonicity_per_cm": 2923, "harmonic_with_D_per_cm": 2339, "bond_Å": {"r²SCAN+rVV10": 0.991, "rev-vdW-DF2": 1.007, "PBEsol": 1.025}, "force_constant_eV_per_Å2": 36.2, "hydrogen_bond": "1.88 Å from H to N"}, {"assignment": "antisymmetric C–H stretch of CH₃ on C", "at": "C108 C110 C111", "modes": 6, "harmonic_per_cm": {"r²SCAN+rVV10": 3086, "rev-vdW-DF2": 3000, "PBEsol": 3023}, "range_per_cm": [3059, 3104], "by_field_per_cm": {"normal": 3074, "in_plane": 3094}, "with_anharmonicity_per_cm": 2956, "harmonic_with_D_per_cm": 2285, "normal_intensity_km_per_mol": {"r²SCAN+rVV10": 40, "rev-vdW-DF2": 81, "PBEsol": 30}, "in_plane_intensity_km_per_mol": {"PBEsol": 61}, "bond_Å": {"r²SCAN+rVV10": 1.094, "rev-vdW-DF2": 1.103, "PBEsol": 1.104}, "force_constant_eV_per_Å2": 29.6}, {"assignment": "symmetric C–H stretch of CH₃ on C", "at": "C108 C110 C111", "modes": 3, "harmonic_per_cm": {"r²SCAN+rVV10": 2993, "rev-vdW-DF2": 2917, "PBEsol": 2933}, "range_per_cm": [2981, 3021], "by_field_per_cm": {"normal": 3014, "in_plane": 2989}, "with_anharmonicity_per_cm": 2863, "harmonic_with_D_per_cm": 2151, "normal_intensity_km_per_mol": {"r²SCAN+rVV10": 11, "rev-vdW-DF2": 9.2, "PBEsol": 8.4}, "in_plane_intensity_km_per_mol": {"PBEsol": 53}, "bond_Å": {"r²SCAN+rVV10": 1.095, "rev-vdW-DF2": 1.104, "PBEsol": 1.105}, "force_constant_eV_per_Å2": 29.3}, {"assignment": "Si–H stretch of SiH₂ on N and O", "at": "Si105", "modes": 1, "harmonic_per_cm": {"r²SCAN+rVV10": 2243, "rev-vdW-DF2": 2183, "PBEsol": 2176}, "with_anharmonicity_per_cm": 2167, "harmonic_with_D_per_cm": 1614, "normal_intensity_km_per_mol": {"r²SCAN+rVV10": 31, "rev-vdW-DF2": 30, "PBEsol": 24}, "in_plane_intensity_km_per_mol": {"PBEsol": 53}, "bond_Å": {"r²SCAN+rVV10": 1.477, "rev-vdW-DF2": 1.487, "PBEsol": 1.492}, "force_constant_eV_per_Å2": 16.8}, {"assignment": "Si–H stretch of SiH₂ on N and O", "at": "Si105", "modes": 1, "harmonic_per_cm": {"r²SCAN+rVV10": 2155, "rev-vdW-DF2": 2105, "PBEsol": 2106}, "with_anharmonicity_per_cm": 2077, "harmonic_with_D_per_cm": 1548, "normal_intensity_km_per_mol": {"r²SCAN+rVV10": 34, "rev-vdW-DF2": 26, "PBEsol": 23}, "in_plane_intensity_km_per_mol": {"PBEsol": 21}, "bond_Å": {"r²SCAN+rVV10": 1.493, "rev-vdW-DF2": 1.501, "PBEsol": 1.504}, "force_constant_eV_per_Å2": 15.3}, {"assignment": "antisymmetric deformation of CH₃ on C", "at": "C108 C110 C111", "modes": 6, "harmonic_per_cm": {"r²SCAN+rVV10": 1491, "rev-vdW-DF2": 1448, "PBEsol": 1423}, "range_per_cm": [1461, 1505], "by_field_per_cm": {"normal": 1499, "in_plane": 1485}, "harmonic_with_D_per_cm": 1063, "normal_intensity_km_per_mol": {"r²SCAN+rVV10": 11, "rev-vdW-DF2": 11, "PBEsol": 12}, "in_plane_intensity_km_per_mol": {"PBEsol": 14}}, {"assignment": "bend of NH on C and Si", "at": "N112", "share_percent": 52, "mixed_with": "antisymmetric deformation of CH₃ on C (32%)", "modes": 1, "harmonic_per_cm": {"r²SCAN+rVV10": 1437, "rev-vdW-DF2": 1396, "PBEsol": 1364}, "normal_intensity_km_per_mol": {"r²SCAN+rVV10": 0.1, "rev-vdW-DF2": 0.2, "PBEsol": 0.2}}, {"assignment": "umbrella of CH₃ on C", "at": "C108 C110 C111", "modes": 3, "harmonic_per_cm": {"r²SCAN+rVV10": 1390, "rev-vdW-DF2": 1356, "PBEsol": 1330}, "range_per_cm": [1377, 1406], "by_field_per_cm": {"normal": 1385, "in_plane": 1391}, "harmonic_with_D_per_cm": 1078, "normal_intensity_km_per_mol": {"r²SCAN+rVV10": 12, "rev-vdW-DF2": 11, "PBEsol": 17}, "in_plane_intensity_km_per_mol": {"PBEsol": 70}}, {"assignment": "rock of CH₃ on C", "at": "C108 C111", "share_percent": 42, "mixed_with": "C–C stretch of CH₃ on C (18%)", "modes": 1, "harmonic_per_cm": {"r²SCAN+rVV10": 1219, "rev-vdW-DF2": 1187, "PBEsol": 1181}, "normal_intensity_km_per_mol": {"r²SCAN+rVV10": 0.2, "rev-vdW-DF2": 0.1, "PBEsol": 0.1}, "in_plane_intensity_km_per_mol": {"PBEsol": 26}}, {"assignment": "bend of OH on Ga and In", "at": "O76", "share_percent": 80, "modes": 1, "harmonic_per_cm": {"r²SCAN+rVV10": 1148, "rev-vdW-DF2": 1153}, "harmonic_with_D_per_cm": 852}, {"assignment": "rock of CH₃ on C", "at": "C108 C110 C111", "share_percent": 79, "modes": 2, "harmonic_per_cm": {"r²SCAN+rVV10": 1057, "rev-vdW-DF2": 1026, "PBEsol": 1014}, "range_per_cm": [1047, 1059], "harmonic_with_D_per_cm": 834, "normal_intensity_km_per_mol": {"r²SCAN+rVV10": 1.6, "rev-vdW-DF2": 1.4, "PBEsol": 1.5}, "in_plane_intensity_km_per_mol": {"PBEsol": 23}}, {"assignment": "C–N stretch of NH on C and Si", "at": "N112", "share_percent": 39, "mixed_with": "rock of CH₃ on C (19%); Si–N stretch of NH on C and Si (19%)", "modes": 1, "harmonic_per_cm": {"r²SCAN+rVV10": 1012, "rev-vdW-DF2": 977, "PBEsol": 979}, "bond_Å": {"r²SCAN+rVV10": 1.481, "rev-vdW-DF2": 1.488, "PBEsol": 1.483}, "force_constant_eV_per_Å2": 15.1}, {"assignment": "Si–O stretch of O on Ga and Si", "at": "O66", "share_percent": 72, "mixed_with": "Ga–O stretch of O on Ga and Si (18%)", "modes": 1, "harmonic_per_cm": {"r²SCAN+rVV10": 984, "rev-vdW-DF2": 939, "PBEsol": 957}, "harmonic_with_D_per_cm": 981, "bond_Å": {"r²SCAN+rVV10": 1.622, "rev-vdW-DF2": 1.639, "PBEsol": 1.632}, "force_constant_eV_per_Å2": 27.9}, {"assignment": "scissor of SiH₂ on N and O", "at": "Si105", "modes": 1, "harmonic_per_cm": {"r²SCAN+rVV10": 955, "rev-vdW-DF2": 920, "PBEsol": 897}, "harmonic_with_D_per_cm": 702, "normal_intensity_km_per_mol": {"r²SCAN+rVV10": 0.1, "rev-vdW-DF2": 0.1, "PBEsol": 1.2}, "in_plane_intensity_km_per_mol": {"PBEsol": 98}}, {"assignment": "rock of CH₃ on C", "at": "C108 C110 C111", "share_percent": 70, "mixed_with": "C–C stretch of CH₃ on C (21%)", "modes": 2, "harmonic_per_cm": {"r²SCAN+rVV10": 939, "rev-vdW-DF2": 913, "PBEsol": 906}, "range_per_cm": [938, 966], "harmonic_with_D_per_cm": 754, "normal_intensity_km_per_mol": {"r²SCAN+rVV10": 0.2, "rev-vdW-DF2": 1.0, "PBEsol": 0.4}, "in_plane_intensity_km_per_mol": {"PBEsol": 6.8}}, {"assignment": "C–C stretch of CH₃ on C", "at": "C108 C111", "share_percent": 47, "mixed_with": "rock of CH₃ on C (43%)", "modes": 1, "harmonic_per_cm": {"r²SCAN+rVV10": 919, "rev-vdW-DF2": 895, "PBEsol": 888}, "normal_intensity_km_per_mol": {"r²SCAN+rVV10": 0.1, "rev-vdW-DF2": 0.1, "PBEsol": 2.4}, "in_plane_intensity_km_per_mol": {"PBEsol": 57}, "bond_Å": {"r²SCAN+rVV10": 1.532, "rev-vdW-DF2": 1.537, "PBEsol": 1.529}, "force_constant_eV_per_Å2": 16.3}, {"assignment": "wag of SiH₂ on N and O", "at": "Si105", "share_percent": 79, "modes": 1, "harmonic_per_cm": {"r²SCAN+rVV10": 916, "rev-vdW-DF2": 883, "PBEsol": 871}, "normal_intensity_km_per_mol": {"r²SCAN+rVV10": 1.4, "rev-vdW-DF2": 1.4, "PBEsol": 0.5}}, {"assignment": "bend of NH on C and Si", "at": "N112", "share_percent": 65, "modes": 1, "harmonic_per_cm": {"r²SCAN+rVV10": 874, "rev-vdW-DF2": 859}, "normal_intensity_km_per_mol": {"r²SCAN+rVV10": 0.0, "rev-vdW-DF2": 0.8}}, {"assignment": "bend of OH on Ga", "at": "O97", "modes": 1, "harmonic_per_cm": {"r²SCAN+rVV10": 844, "rev-vdW-DF2": 840, "PBEsol": 843}}, {"assignment": "C–C stretch of CH₃ on C", "at": "C108 C111", "share_percent": 23, "mixed_with": "twist of SiH₂ on N and O (21%); Si–N stretch of NH on C and Si (21%)", "modes": 1, "harmonic_per_cm": {"r²SCAN+rVV10": 826, "rev-vdW-DF2": 806}, "normal_intensity_km_per_mol": {"r²SCAN+rVV10": 3.7, "rev-vdW-DF2": 4.2}, "bond_Å": {"r²SCAN+rVV10": 1.531, "rev-vdW-DF2": 1.536, "PBEsol": 1.529}, "force_constant_eV_per_Å2": 16.5}, {"assignment": "twist of SiH₂ on N and O", "at": "Si105", "share_percent": 47, "mixed_with": "C–C stretch of CH₃ on C (32%)", "modes": 1, "harmonic_per_cm": {"r²SCAN+rVV10": 810, "rev-vdW-DF2": 782, "PBEsol": 781}, "normal_intensity_km_per_mol": {"r²SCAN+rVV10": 0.5, "rev-vdW-DF2": 0.0, "PBEsol": 0.0}}, {"assignment": "C–C stretch of CH₃ on C", "at": "C108 C110 C111", "share_percent": 25, "mixed_with": "skeletal bend at SiH₂ on N and O (22%); bend of OH on Ga and In (15%)", "modes": 1, "harmonic_per_cm": {"r²SCAN+rVV10": 740, "rev-vdW-DF2": 724, "PBEsol": 745}, "in_plane_intensity_km_per_mol": {"PBEsol": 9.0}, "bond_Å": {"r²SCAN+rVV10": 1.529, "rev-vdW-DF2": 1.535, "PBEsol": 1.527}, "force_constant_eV_per_Å2": 16.7}, {"assignment": "bend of OH on Ga and In", "at": "O76", "share_percent": 48, "mixed_with": "bend of NH on C and Si (22%)", "modes": 1, "harmonic_per_cm": {"r²SCAN+rVV10": 678, "rev-vdW-DF2": 669, "PBEsol": 682}}, {"assignment": "Ga–O stretch of OH on Ga", "at": "O97", "modes": 1, "harmonic_per_cm": {"r²SCAN+rVV10": 626, "rev-vdW-DF2": 590, "PBEsol": 598}, "normal_intensity_km_per_mol": {"r²SCAN+rVV10": 10, "rev-vdW-DF2": 6.7, "PBEsol": 8.3}, "in_plane_intensity_km_per_mol": {"PBEsol": 140}, "bond_Å": {"r²SCAN+rVV10": 1.822, "rev-vdW-DF2": 1.838, "PBEsol": 1.828}, "force_constant_eV_per_Å2": 16.5}, {"assignment": "Si–N stretch of NH on C and Si", "at": "N112", "share_percent": 20, "mixed_with": "rock of SiH₂ on N and O (18%)", "modes": 1, "harmonic_per_cm": {"r²SCAN+rVV10": 618, "rev-vdW-DF2": 598, "PBEsol": 590}, "normal_intensity_km_per_mol": {"r²SCAN+rVV10": 3.8, "rev-vdW-DF2": 5.6, "PBEsol": 3.9}, "in_plane_intensity_km_per_mol": {"PBEsol": 14}, "bond_Å": {"r²SCAN+rVV10": 1.742, "rev-vdW-DF2": 1.758, "PBEsol": 1.761}, "force_constant_eV_per_Å2": 18.2}, {"assignment": "Ga–O stretch of O on Ga and Si", "at": "O66", "share_percent": 60, "modes": 1, "harmonic_per_cm": {"r²SCAN+rVV10": 534, "rev-vdW-DF2": 516, "PBEsol": 517}, "normal_intensity_km_per_mol": {"r²SCAN+rVV10": 0.9, "rev-vdW-DF2": 1.6, "PBEsol": 0.8}, "bond_Å": {"r²SCAN+rVV10": 1.795, "rev-vdW-DF2": 1.805, "PBEsol": 1.799}, "force_constant_eV_per_Å2": 17.7}, {"assignment": "skeletal bend at SiH₂ on N and O", "at": "Si105", "share_percent": 32, "mixed_with": "skeletal bend at C on three C and N (31%); rock of CH₃ on C (16%)", "modes": 1, "harmonic_per_cm": {"r²SCAN+rVV10": 506, "rev-vdW-DF2": 495, "PBEsol": 496}, "harmonic_with_D_per_cm": 445, "normal_intensity_km_per_mol": {"r²SCAN+rVV10": 1.5, "rev-vdW-DF2": 1.5, "PBEsol": 0.8}}, {"assignment": "skeletal bend at C on three C and N", "at": "C109", "share_percent": 38, "mixed_with": "rock of CH₃ on C (24%)", "modes": 1, "harmonic_per_cm": {"r²SCAN+rVV10": 462, "rev-vdW-DF2": 446, "PBEsol": 437}, "harmonic_with_D_per_cm": 390, "normal_intensity_km_per_mol": {"r²SCAN+rVV10": 0.0, "rev-vdW-DF2": 0.1, "PBEsol": 0.0}, "in_plane_intensity_km_per_mol": {"PBEsol": 6.6}}, {"assignment": "skeletal bend at C on three C and N", "at": "C109", "share_percent": 46, "mixed_with": "rock of CH₃ on C (18%)", "modes": 1, "harmonic_per_cm": {"r²SCAN+rVV10": 402, "rev-vdW-DF2": 390, "PBEsol": 377}, "harmonic_with_D_per_cm": 341, "normal_intensity_km_per_mol": {"r²SCAN+rVV10": 0.0, "rev-vdW-DF2": 0.0, "PBEsol": 0.0}, "in_plane_intensity_km_per_mol": {"PBEsol": 5.8}}, {"assignment": "skeletal bend at OH on Ga and In", "at": "O76", "share_percent": 23, "mixed_with": "skeletal bend at C on three C and N (22%); In–O stretch of OH on Ga and In (22%)", "coupling_percent": 5, "modes": 1, "harmonic_per_cm": {"r²SCAN+rVV10": 365, "rev-vdW-DF2": 354, "PBEsol": 348}, "harmonic_with_D_per_cm": 317, "normal_intensity_km_per_mol": {"r²SCAN+rVV10": 0.1, "rev-vdW-DF2": 0.0, "PBEsol": 0.0}}, {"assignment": "skeletal bend at C on three C and N", "at": "C109", "share_percent": 28, "mixed_with": "skeletal bend at SiH₂ on N and O (27%)", "modes": 1, "harmonic_per_cm": {"r²SCAN+rVV10": 338, "rev-vdW-DF2": 327, "PBEsol": 318}, "harmonic_with_D_per_cm": 291, "normal_intensity_km_per_mol": {"r²SCAN+rVV10": 0.1, "rev-vdW-DF2": 0.1, "PBEsol": 0.2}}, {"assignment": "torsion of CH₃ on C", "at": "C108 C110 C111", "modes": 2, "harmonic_per_cm": {"r²SCAN+rVV10": 311, "rev-vdW-DF2": 284, "PBEsol": 270}, "range_per_cm": [304, 314], "harmonic_with_D_per_cm": 225, "normal_intensity_km_per_mol": {"r²SCAN+rVV10": 0.0, "rev-vdW-DF2": 0.7, "PBEsol": 0.0}, "in_plane_intensity_km_per_mol": {"PBEsol": 14}}], "strongest_left_out_for_their_coupling": ["Ga–O stretch of OH on Ga and In"], "agreement": "rev-vdW-DF2's wavenumbers lie a mean 3.1% below r²SCAN+rVV10's, and it agrees on the order of 113 of 113 pairs of bands 20 to 200 cm⁻¹ apart. PBEsol's wavenumbers lie a mean 4.0% below r²SCAN+rVV10's, and it agrees on the order of 85 of 86 pairs of bands 20 to 200 cm⁻¹ apart."}, "after_the_step": {"moving_atoms": "Ga₃SiH₅O₄", "modes_given": "19 of 39", "bands": [{"assignment": "O–H stretch of OH on Ga", "at": "O97", "modes": 1, "harmonic_per_cm": {"r²SCAN+rVV10": 3795, "rev-vdW-DF2": 3659, "PBEsol": 3700}, "with_anharmonicity_per_cm": 3609, "harmonic_with_D_per_cm": 2763, "bond_Å": {"r²SCAN+rVV10": 0.963, "rev-vdW-DF2": 0.974, "PBEsol": 0.973}, "force_constant_eV_per_Å2": 49.8}, {"assignment": "O–H stretch of OH on Ga and In", "at": "O76", "modes": 1, "harmonic_per_cm": {"r²SCAN+rVV10": 3754, "rev-vdW-DF2": 3619, "PBEsol": 3628}, "with_anharmonicity_per_cm": 3566, "harmonic_with_D_per_cm": 2732, "bond_Å": {"r²SCAN+rVV10": 0.965, "rev-vdW-DF2": 0.976, "PBEsol": 0.977}, "force_constant_eV_per_Å2": 48.1}, {"assignment": "O–H stretch of OH on Ga and Si", "at": "O123", "modes": 1, "harmonic_per_cm": {"r²SCAN+rVV10": 3686, "rev-vdW-DF2": 3561, "PBEsol": 3567}, "with_anharmonicity_per_cm": 3491, "harmonic_with_D_per_cm": 2684, "bond_Å": {"r²SCAN+rVV10": 0.969, "rev-vdW-DF2": 0.979, "PBEsol": 0.98}, "force_constant_eV_per_Å2": 46.5}, {"assignment": "Si–H stretch of SiH₂ on two O", "at": "Si105", "modes": 2, "harmonic_per_cm": {"r²SCAN+rVV10": 2222, "rev-vdW-DF2": 2158, "PBEsol": 2156}, "range_per_cm": [2213, 2240], "by_field_per_cm": {"normal": 2216, "in_plane": 2223}, "with_anharmonicity_per_cm": 2146, "harmonic_with_D_per_cm": 1598, "normal_intensity_km_per_mol": {"r²SCAN+rVV10": 25, "rev-vdW-DF2": 20, "PBEsol": 23}, "in_plane_intensity_km_per_mol": {"PBEsol": 220}, "bond_Å": {"r²SCAN+rVV10": 1.481, "rev-vdW-DF2": 1.491, "PBEsol": 1.495}, "force_constant_eV_per_Å2": 16.6}, {"assignment": "Si–O stretch of O on Ga and Si", "at": "O66", "share_percent": 59, "modes": 1, "harmonic_per_cm": {"r²SCAN+rVV10": 1019, "rev-vdW-DF2": 978, "PBEsol": 984}, "harmonic_with_D_per_cm": 1009, "normal_intensity_km_per_mol": {"r²SCAN+rVV10": 0.6, "rev-vdW-DF2": 1.4, "PBEsol": 1.7}, "bond_Å": {"r²SCAN+rVV10": 1.608, "rev-vdW-DF2": 1.626, "PBEsol": 1.621}, "force_constant_eV_per_Å2": 30.2}, {"assignment": "bend of OH on Ga and In", "at": "O76", "share_percent": 51, "mixed_with": "Si–O stretch of O on Ga and Si (16%)", "modes": 1, "harmonic_per_cm": {"r²SCAN+rVV10": 999, "rev-vdW-DF2": 959, "PBEsol": 955}, "harmonic_with_D_per_cm": 747}, {"assignment": "scissor of SiH₂ on two O", "at": "Si105", "modes": 1, "harmonic_per_cm": {"r²SCAN+rVV10": 971, "rev-vdW-DF2": 935, "PBEsol": 917}, "harmonic_with_D_per_cm": 713}, {"assignment": "wag of SiH₂ on two O", "at": "Si105", "share_percent": 65, "modes": 1, "harmonic_per_cm": {"r²SCAN+rVV10": 935, "rev-vdW-DF2": 897, "PBEsol": 882}, "harmonic_with_D_per_cm": 718}, {"assignment": "bend of OH on Ga and Si", "at": "O123", "share_percent": 71, "modes": 1, "harmonic_per_cm": {"r²SCAN+rVV10": 917, "rev-vdW-DF2": 891, "PBEsol": 857}, "harmonic_with_D_per_cm": 676}, {"assignment": "bend of OH on Ga", "at": "O97", "modes": 1, "harmonic_per_cm": {"r²SCAN+rVV10": 851, "rev-vdW-DF2": 846, "PBEsol": 840}}, {"assignment": "Si–O stretch of OH on Ga and Si", "at": "O123", "modes": 1, "harmonic_per_cm": {"r²SCAN+rVV10": 822, "rev-vdW-DF2": 786, "PBEsol": 795}, "harmonic_with_D_per_cm": 824, "bond_Å": {"r²SCAN+rVV10": 1.671, "rev-vdW-DF2": 1.686, "PBEsol": 1.682}, "force_constant_eV_per_Å2": 20.9}, {"assignment": "twist of SiH₂ on two O", "at": "Si105", "share_percent": 71, "modes": 1, "harmonic_per_cm": {"r²SCAN+rVV10": 780, "rev-vdW-DF2": 748, "PBEsol": 736}, "harmonic_with_D_per_cm": 586, "normal_intensity_km_per_mol": {"r²SCAN+rVV10": 0.2, "rev-vdW-DF2": 0.3, "PBEsol": 0.2}}, {"assignment": "rock of SiH₂ on two O", "at": "Si105", "share_percent": 41, "mixed_with": "bend of OH on Ga and Si (20%)", "modes": 1, "harmonic_per_cm": {"r²SCAN+rVV10": 672, "rev-vdW-DF2": 648, "PBEsol": 640}}, {"assignment": "Ga–O stretch of OH on Ga", "at": "O97", "modes": 1, "harmonic_per_cm": {"r²SCAN+rVV10": 629, "rev-vdW-DF2": 593, "PBEsol": 599}, "bond_Å": {"r²SCAN+rVV10": 1.822, "rev-vdW-DF2": 1.837, "PBEsol": 1.827}, "force_constant_eV_per_Å2": 16.6}, {"assignment": "Ga–O stretch of OH on Ga and In", "at": "O76", "modes": 1, "harmonic_per_cm": {"r²SCAN+rVV10": 549, "rev-vdW-DF2": 527, "PBEsol": 531}, "harmonic_with_D_per_cm": 518, "bond_Å": {"r²SCAN+rVV10": 1.893, "rev-vdW-DF2": 1.9, "PBEsol": 1.893}, "force_constant_eV_per_Å2": 10.2}, {"assignment": "Ga–O stretch of O on Ga and Si", "at": "O66", "share_percent": 66, "modes": 1, "harmonic_per_cm": {"r²SCAN+rVV10": 538, "rev-vdW-DF2": 520, "PBEsol": 522}, "harmonic_with_D_per_cm": 492, "bond_Å": {"r²SCAN+rVV10": 1.804, "rev-vdW-DF2": 1.815, "PBEsol": 1.803}, "force_constant_eV_per_Å2": 16.8}, {"assignment": "bend of OH on Ga and In", "at": "O76", "share_percent": 79, "modes": 1, "harmonic_per_cm": {"r²SCAN+rVV10": 469, "rev-vdW-DF2": 460, "PBEsol": 488}, "harmonic_with_D_per_cm": 388}, {"assignment": "bend of OH on Ga and Si", "at": "O123", "coupling_percent": 8, "modes": 1, "harmonic_per_cm": {"r²SCAN+rVV10": 421, "rev-vdW-DF2": 418, "PBEsol": 429}, "harmonic_with_D_per_cm": 303, "normal_intensity_km_per_mol": {"r²SCAN+rVV10": 0.9, "rev-vdW-DF2": 0.9, "PBEsol": 0.9}}], "strongest_left_out_for_their_coupling": ["In–O stretch of OH on Ga and In", "torsion of OH on Ga", "skeletal bend at SiH₂ on two O"], "agreement": "rev-vdW-DF2's wavenumbers lie a mean 3.4% below r²SCAN+rVV10's, and it agrees on the order of 44 of 44 pairs of bands 20 to 200 cm⁻¹ apart. PBEsol's wavenumbers lie a mean 3.2% below r²SCAN+rVV10's, and it agrees on the order of 44 of 44 pairs of bands 20 to 200 cm⁻¹ apart.", "positions_Å": "Ga65 4.77 3.33 13.62; O66 7.30 5.71 16.55; O76 3.59 3.04 15.07; Ga81 8.56 6.35 15.43; Ga83 6.92 9.24 14.38; O97 5.60 9.60 15.58; H98 5.53 10.55 15.76; Si105 5.70 5.76 16.34; H106 5.05 4.75 17.20; H107 5.15 7.12 16.56; O123 5.25 5.28 14.81; H124 3.67 3.76 15.71; H125 5.27 5.90 14.07"}, "difference_spectrum": {"about": "r²SCAN+rVV10's harmonic spectrum of the moving groups alone, after the step less before, for a field along the normal, with Gaussian lines 20 cm⁻¹ wide at half height. These are its largest peaks above 1100 cm⁻¹ that come from the bands given, each as the km/mol of one line of the same height. A band that only shifts makes a loss beside a gain, though one of the two can be too low or too weak to be listed. Gases aren't included. Nor are any groups that were held, whose intensities can change by as much or more, as an adsorbate screens or turns them.", "peaks": [{"per_cm": 3817, "mostly": "O–H stretch of weakly hydrogen-bonded OH on Ga"}, {"per_cm": 3754, "mostly": "O–H stretch of OH on Ga and In"}, {"per_cm": 3686, "mostly": "O–H stretch of OH on Ga and Si"}, {"per_cm": 3323, "loss": 82, "mostly": "N–H stretch of hydrogen-bonded NH on C and Si"}, {"per_cm": 3205, "mostly": "O–H stretch of hydrogen-bonded OH on Ga and In"}, {"per_cm": 3064, "mostly": "antisymmetric C–H stretch of CH₃ on C"}, {"per_cm": 3021, "loss": 8.6, "mostly": "symmetric C–H stretch of CH₃ on C"}, {"per_cm": 2243, "loss": 29, "mostly": "Si–H stretch of SiH₂ on N and O"}, {"per_cm": 2213, "mostly": "Si–H stretch of SiH₂ on two O"}, {"per_cm": 2155, "loss": 33, "mostly": "Si–H stretch of SiH₂ on N and O"}, {"per_cm": 1382, "loss": 10, "mostly": "umbrella of CH₃ on C"}, {"per_cm": 1240, "mostly": "C–C stretch of CH₃ on C"}], "held_groups": "By PBEsol's forces in fields of ±0.1 V/Å, and with each bond as a local mode, the held bonds' stretches' summed normal intensity goes from 58 to 76 km/mol for 5 O–H."}, "run_times": ["r²SCAN+rVV10 relaxation in VASP, after a rough warm-up in PBEsol, 2 runs (109 to 122 atoms): 4,563 to 4,788 s each on 32 vCPUs (AMD EPYC).", "r²SCAN+rVV10 force constants and dipole derivatives by finite differences in VASP, after a rough warm-up in PBEsol, 15 runs (109 to 122 atoms): 2,688 to 11,403 s each on 32 vCPUs (AMD EPYC, Intel Xeon).", "rev-vdW-DF2 relaxation in VASP, after a rough warm-up in PBEsol, 2 runs (109 to 122 atoms): 3,369 to 3,497 s each on 16 vCPUs (AMD EPYC).", "rev-vdW-DF2 force constants and dipole derivatives by finite differences in VASP, after a rough warm-up in PBEsol, 12 runs (109 to 122 atoms): 1,366 to 10,523 s each on 16 vCPUs (AMD EPYC, Intel Xeon).", "PBEsol relaxation in VASP, after a rough warm-up in PBEsol, 2 runs (109 to 122 atoms): 1,620 to 4,297 s each on 16 vCPUs (AMD EPYC).", "PBEsol force constants and dipole derivatives by finite differences in VASP, after a rough warm-up in PBEsol, 12 runs (109 to 122 atoms): 962 to 10,300 s each on 16 vCPUs (AMD EPYC, Intel Xeon).", "PBEsol Born charges by perturbation theory in VASP, after a rough warm-up in PBEsol, 2 runs (109 to 122 atoms): 5,574 to 8,689 s each on 16 vCPUs (AMD EPYC).", "PBEsol forces in two fields along the normal in VASP, after a rough warm-up in PBEsol, 2 runs (109 to 122 atoms): 687 to 992 s each on 16 vCPUs (AMD EPYC)."]}